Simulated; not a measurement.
{"formula": "Y4PSe3", "space_group": "I4/mmm", "property": "optical response and colour of a metal", "method": {"name": "r²SCAN", "program": "dft", "known_error": "In our tests on 21 metals, its reflectance near 633 nm missed the measured one by 4 percentage points in the median, but by 19 to 28 in copper, TiN and AuAl₂, and in an earlier test by 38 in VN."}, "notes": ["The spectrum is that of independent particles, without local fields or spin–orbit coupling. The free electrons' damping isn't calculated, but taken as 0.1 eV. The transitions between bands are smeared by 0.1 eV, and their lifetimes, which would smooth peaks and dips, are left out.", "A reflectance is a flat surface's at normal incidence, and the colour is that of its mirror reflection in daylight. They and ε are means over polarisations. The film is free-standing and has that mean ε, and the sunlight is AM1.5G. The sphere is far smaller than the wavelength, and a value for a range is a mean over photon energy. The dip is the lowest clear local minimum from 390 to 750 nm, and its place is only rough.", "The lowest plasmon is taken as the first energy at which ε₁ rises through zero with an ε₂ under 2, or under 5 if that zero is sharp. The strongest peak of energy loss can lie far higher."], "values": {"unscreened_plasma_energy_of_free_electrons_eV": 4.99, "least_unscreened_plasma_energy_over_polarisations_eV": 3.13, "polarisation_of_plasmon_and_onset": "across c", "lowest_plasmon_eV": 2.2, "interband_onset_eV": null, "width_of_clear_window_above_plasmon_eV": 0.25, "reflectance_percent": {"450 nm": 12, "550 nm": 15, "633 nm": 60, "650 nm": 65}, "permittivity_at_633_nm": {"ε1": -2.4, "ε2": 1.7}, "dip_in_reflectance": {"wavelength_nm": 510, "reflectance_percent": 8}, "interband_ε2": {"0.5 eV": 32, "0.75 eV": 33, "1 eV": 8.4, "1.25 eV": 3.5, "1.5 eV": 2.1, "2 eV": 1.4, "3 eV": 2.0, "5 eV": 7.7}, "plasmonic_quality_−ε1/ε2_at_633_nm": 1.4, "colour_CIELAB": {"L*": 56, "a*": 40, "b*": 26, "C*": 48}, "sunlight_absorbed_by_an_opaque_piece_percent": 40, "daylight_through_a_10_nm_film_percent": 84, "width_of_hyperbolic_range_eV": 0.0, "absorption_of_a_small_sphere_in_water_um2_per_um3": {"400 to 700 nm": 32, "700 to 1350 nm": 12}, "mean_interband_ε2_from_800_to_2500_nm": 16}, "structure": {"cell": {"a": 5.728, "c": 11.54}, "sites": [["Y", "4c", 0, 0.5, 0], ["Y", "4e", 0, 0, 0.235], ["P", "2a", 0, 0, 0], ["Se", "2b", 0, 0, 0.5], ["Se", "4d", 0, 0.5, 0.25]], "relaxed_in": "r²SCAN", "starting_structure": "a calculated one, made by putting other elements into a structure from the Materials Project or the Crystallography Open Database and relaxing it with the learned potential PET-OMat"}, "ground_state": {"method": "r²SCAN", "program": "dft", "energy_above_hull_meV_per_atom": 17, "magnetic_order": "none"}, "notes_on_the_results": {"notes": ["The free electrons' plasma energy is 4.99 eV (5.7 across c and 3.1 along c). The plasmon is given for light polarised across c, where the crystal conducts best. With the transitions between bands, the lowest plasmon lies at 2.20 eV, where that polarisation's ε₁ rises through zero and ε₂, with the free electrons' part, is 1.2. By axis, the lowest plasmons are: 2.20 eV across c and none under 8 eV (a zero at 0.35 eV is too damped) along c.", "Up to 8 eV, the mean ε₂ of the transitions between bands has local peaks of 45 at 0.6 eV and 8.4 at 6.3 eV. For light polarised across c, the ε₂ of the transitions between bands is already over 1 at 0.3 eV, the lowest energy that is looked at, so no onset is given. But it falls under 1 higher up. Counting only energies below 5 eV, it stays there longest from 1.43 eV, and that stretch ends at 2.45 eV. It stays under 1 from the plasmon up to 2.45 eV, which is a clear window of 0.25 eV.", "At 633 nm, depending on the polarisation, it reflects 61% across c and 57% along c, a contrast of 4 points.", "Between 0.5 and 5 eV, a small sphere of it in water absorbs with its most prominent peak at 1.85 eV, where its cross-section for each volume is 116 μm² per μm³ and ε is −3.4 + 1.4i for the polarisation that absorbs most. The sphere's plasmon needs ε₁ near −3.5 and a small ε₂.", "From 0.36 eV to 0.63 eV, ε₁ is negative for one polarisation and positive for another, and that is the widest of several such stretches. But to count as hyperbolic it has to be larger in size than ε₂ in both, and no such range is 0.05 eV wide. Within that stretch it comes nearest at 0.48 eV, where ε is −128 + 38i across c and 33 + 78i along c.", "The remaining notes are on the crystal's structure and ground state.", "The crystal lies 17 meV per atom above another structure of this formula, one from Alexandria in space group Cmmm."]}, "run_times": {"this_property": ["r²SCAN single point with independent-particle optics (8 atoms, 392 k-points, 196-point k-mesh for the optics, 125 bands, k·p interpolation between the k-points): 89 s on 4 vCPUs (AMD EPYC)."]}}